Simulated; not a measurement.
{"formula": "Ti2InS", "space_group": "R3m", "property": "orbital make-up of the electronic states", "method": {"name": "r²SCAN, with Löwdin's projections of the states", "program": "our DFT code", "known_error": "In our tests on 61 crystals, our DFT code and VASP agreed within 0.05 eV on a centre and 1 point on a share nine times in ten, but another choice of orbitals often changes a share by 10 to 60% of itself, and typically moves a centre by 0.1 eV, or by 0.3 for an early metal's d and 0.7 for a metal's p."}, "notes": ["Our DFT code projects the states on free atoms' orbitals, made orthogonal by Löwdin's method, and our own script averages over energy, so counts and shares are approximate.", "A shell's centre is the mean energy of the middle 80% of its filled states, over all its element's atoms, and its marks are the means around their 10% and 90% points. Its count includes its share of the bonds, so a formally empty shell has one too.", "Energies are from the Fermi level, and states are counted down to −17 eV. A shell may have gaps between its marks, so its centre is a mean and needn't be a level. Weight in a distant band can pull a mark far out, and the centre too.", "Densities of states are of both spins, and are converged to about 5%, except beside narrow peaks and in dips. Those at the Fermi level are averaged over about 0.1 eV, so beside a steep edge they take in its tail.", "The rest of the states lies in shells that aren't named, such as most elements' outer s, or in no orbital, as between the atoms. Most metals' empty p shells aren't projected on, so their neighbours' counts and shares take in part of that weight.", "These states are calculated without spin–orbit coupling, which would split In 5p."], "structure": {"cell": {"a": 3.364, "c": 21.654}, "sites": [["Ti", "3a", 0, 0, 0], ["Ti", "3a", 0, 0, 0.2102], ["In", "3a", 0, 0, 0.4374], ["S", "3a", 0, 0, 0.6053]], "relaxed_in": "r²SCAN", "starting_structure": "a calculated one from the Alexandria database"}, "values": {"filled_shells": {"Ti 3d": {"electrons_per_atom": 3.1, "centre_eV": -2.21, "lower_mark_eV": -7.0, "upper_mark_eV": -0.3}, "In 5s": {"electrons_per_atom": 1.2, "centre_eV": -5.58, "lower_mark_eV": -8.1, "upper_mark_eV": -2.7}, "In 5p": {"electrons_per_atom": 2.3, "centre_eV": -2.71, "lower_mark_eV": -6.8, "upper_mark_eV": -1.0}, "S 3p": {"electrons_per_atom": 4.4, "centre_eV": -6.33, "lower_mark_eV": -7.7, "upper_mark_eV": -5.1}}, "states_at_the_fermi_level_per_eV_per_atom": 0.81, "mean_states_per_eV_per_atom_in_ranges_from_the_fermi_level": {"−1.5 to 0 eV": 0.65, "−0.3 to 0 eV": 0.64, "0 to 0.3 eV": 0.89, "0 to 1.5 eV": 1.14}, "shares_at_the_fermi_level_percent": {"Ti 3d": 89, "In 5p": 5, "S 3p": 1, "the rest": 5}, "states_at_the_fermi_level_per_eV_per_atom_of_its_element": {"Ti 3d": 1.44, "In 5s": 0.01, "In 5p": 0.18, "S 3p": 0.028}}, "ground_state": {"method": "r²SCAN", "program": "our DFT code", "energy_above_hull_meV_per_atom": 80, "magnetic_order": "none"}, "notes_on_the_results": {"notes": ["Within 1.5 eV of the Fermi level the density of states, per eV and atom and averaged over about 0.1 eV, is highest (2.42) at +1.30 eV. Within 1.5 eV of the Fermi level it is lowest (0.49) at −0.60 eV."]}, "run_times": {"this_property": ["Our DFT code, r²SCAN single point with density of states (4 atoms, 12×12×12 k-mesh, 23×23×23 k-mesh for the density of states): 19 s on 16 vCPUs (AMD EPYC)."]}}